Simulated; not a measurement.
{"film": "amorphous InGaZnO₄ of low density (5.24 g/cm³)", "defect": "an oxygen vacancy", "method": "Plane-wave PAW DFT in VASP 6.6.1, with the potentials In_d, Ga_d_GW, Zn, O and H, at 450 eV, in a periodic amorphous cell of about 72 metal atoms, made self-consistent at the one k-point (¼, ¼, ¼). Each run begins with a rough one in PBEsol, which in a charged cell gives a BRMIX warning, as it starts from neutral atoms. Every run is a single point at a structure that r²SCAN relaxed in our DFT code, in a cell that a learned potential had quenched. A defect's structure is a minimum from a search about one site. It needn't be the lowest there, nor its charge the stable one. The cell has one defect for about 100 O, and a uniform background cancels any charge. Its O are matched to the perfect film's by the least movement, which also names any vacant site, and a distance from the defect is from the nearest of that site and its H. r²SCAN and LAK are meta-GGAs, and HSE06 is a screened hybrid. A shift is a core electron's binding energy, as XPS sees it, less its element's mean in the perfect cell. An initial-state shift has no hole, and is that of the depth of r²SCAN's 1s level, for the metals too. A shift with the hole comes from the cost in total energy of taking an electron from one atom's O 1s, In 3d, Ga 2p or Zn 2p shell and out of the cell, while the valence electrons relax, without spin, and the atoms and the other core electrons are held. That cost less the 1s level's depth is set against its mean over eight O, or two atoms of that metal, drawn at random from the perfect cell, and the difference is added to the initial-state shift. A defect's cell is aligned with the perfect one on the levels of the half of the atoms that lie furthest from the defect. The atoms described are any hydroxyl's O, the nearest metal to any H on metal and, where electrons are trapped, the nearby metal or pair of metals whose spheres gain most s electrons in r²SCAN. Beside an H, those must also match the metals that hold the electrons in our DFT code. If that leaves no O or no metal, the most changed one is added, which is that within 4 Å whose 1s level the defect moves most, up or down. In, Ga and Zn count as bonded to O within 2.65, 2.35 and 2.5 Å, and to H within 2.45, 2.2 and 2.25, and H to O within 1.3.", "film's_making": "The film is modelled by 8 cubic, periodic and stoichiometric cells of 168 atoms, with no surface and no hydrogen of their own. A learned potential cooled each from a melt, at 10 K/ps from 1,900 to 700 K, in a swollen box that it then released, which left it less dense, with wider voids. r²SCAN relaxed the cells to zero pressure, though a cube keeps a shear stress of about 1 GPa, and aged them: it put a vacancy (neutral, and +2) or a proton at each O, or a hydride beside each metal atom, relaxed, undid that and relaxed again, and kept any form that was over 0.04 eV lower with no O–O or metal–metal bond. A wider search can still find lower ones. A sputtered or ALD film isn't made so, and its structure may differ.", "known_errors": "An initial-state shift can have the wrong sign beside a defect: in our first 450 or so defects, r²SCAN's hole added 0.4 to 1.0 eV at a hydroxyl, and took 0.3 to 1.0 eV from a metal with trapped electrons, 0.2 ± 0.1 from a hydride's metal and 0.1 ± 0.2 from an O beside a vacancy. Beside a charged defect that was alone, with no free carriers, the shifts would be roughly 0.2 eV higher for each positive charge and lower for each negative one, which can be 100% of them, and that isn't added. The few drawn atoms leave the zero of the shifts with a hole unsure by about 0.04 eV, or 8% of a shift of 0.5 eV. In five defects' cells, a cutoff of 600 eV or four k-points moved r²SCAN's shifts by at most 0.01 eV, or 2% of their mean size. Between gases, such shifts were within about 5% of those of PySCF with all electrons, though each metal had only two or three gases. No larger cell was tried, and no second code has repeated a film.", "lab_check": "Against hydroxyls' measured O 1s shifts in eight crystalline hydroxides and oxyhydroxides, r²SCAN's were 14% (0.16 eV) off on average, mostly too small, which passes our bar of 25%. LAK's and HSE06's were 12% off. In amorphous InGaZnO₄, ZnGa₂O₄ and ZnAl₂O₄, seven separations of O 1s from a metal's line, less the same in that metal's own oxide, were 92% (0.23 eV) off in r²SCAN, which misses that bar, though the sources themselves scatter by 0.1 to 0.3 eV. The shifts of metal–metal bonds in GaSe and InSe had the right sign and were 33% too small, but are too few for a test. No shift at a vacancy or a hydride was checked.", "series": "XPS shifts: oxygen vacancies in amorphous InGaZnO₄ of low density (5.24 g/cm³)", "cell": {"name": "cell 6, site 159", "atoms_with_no_defect": "In24 Ga24 Zn24 O96", "side_Å": 13.49, "film's_density_g/cm³": 5.24}, "charge": "0", "metals_about_the_vacant_site_in_the_perfect_film": "In2Ga", "atoms_within_4_Å_of_the_defect_or_described_below,_by_their_numbers_in_this_cell,_xyz_in_Å": "the vacant site: 0.00 0.00 0.00; In 19: 2.09 0.24 1.07; O 115: 1.97 1.13 -0.90; In 9: 1.10 -0.48 -2.14; O 79: 2.15 -1.60 0.03; O 154: -2.36 -1.43 -0.97; O 152: 1.02 -0.25 2.78; O 119: -0.31 0.76 -2.98; O 124: 0.29 -2.37 -1.98; O 76: -2.09 -1.02 2.07; O 129: -0.55 -2.97 0.77; Ga 44: 0.90 -2.98 -0.36; O 149: 1.72 2.33 1.65; Ga 46: -2.36 -2.35 0.65; In 5: 1.34 3.20 -0.36; O 159: -0.67 3.52 -0.92; Zn 60: -1.60 -2.23 -2.53; In 22: -1.02 -0.29 3.80", "atoms": [{"line": "O 1s of atom 115", "is": "the most changed O within 4 Å", "neighbours_(and_how_many_O_each_metal_has)": "Ga at 2.05 Å (5 O), In at 2.16 Å (5 O), In at 2.21 Å (4 O), In at 2.23 Å (5 O)", "from_the_defect_Å": 2.44, "in_the_perfect_film": "Ga at 1.89 Å (5 O), In at 2.16 Å (5 O), In at 2.26 Å (5 O), In at 2.26 Å (6 O)", "moved_from_there_Å": 0.28, "initial-state_shift_in_r²SCAN_eV": 0.77, "of_which_the_change_from_the_perfect_film_eV": 0.66, "shift_with_the_hole_eV": {"r²SCAN": 0.45, "LAK": 0.47, "HSE06": 0.5}}, {"line": "Ga 2p of atom 46", "is": "a metal with a share of the trapped electrons", "neighbours": "O at 1.87, 1.91 and 1.96 Å; nearest metal Zn at 2.45 Å", "from_the_defect_Å": 3.39, "in_the_perfect_film": "O at 1.82, 1.83, 1.85 and 1.87 Å; nearest metal Ga at 3.04 Å", "moved_from_there_Å": 1.61, "s_electrons_gained_in_r²SCAN": 0.13, "initial-state_shift_in_r²SCAN_eV": -0.25, "of_which_the_change_from_the_perfect_film_eV": -0.07, "shift_with_the_hole_eV": {"r²SCAN": -0.69, "LAK": -0.69, "HSE06": -0.76}}], "other_atoms_within_4_Å": {"columns": "the atom (and its neighbours), its distance from the defect in Å, its initial-state shift in r²SCAN, and the change in that from the perfect film, in eV", "rows": ["In 19 (5 O, was 6 O) 2.36 0.29 0.52", "In 9 (4 O, was 5 O) 2.45 0.58 0.68", "O 79 (In2Ga) 2.68 0.25 0.47", "O 154 (Ga2Zn) 2.92 -0.10 -0.03", "O 152 (In4) 2.97 0.18 0.17", "O 119 (In2Ga) 3.09 -0.12 0.29", "O 124 (InGaZn) 3.10 0.26 0.39", "O 76 (InGa2) 3.11 -0.22 -0.61", "O 129 (InGa2) 3.11 -0.02 -0.12", "Ga 44 (4 O) 3.13 0.04 0.12", "O 149 (In3Zn) 3.33 0.59 0.13", "In 5 (5 O) 3.49 0.53 0.25", "O 159 (In2GaZn) 3.70 0.53 0.01", "Zn 60 (4 O) 3.73 0.09 0.10", "In 22 (6 O) 3.94 0.12 0.11"]}, "initial-state_shifts_in_r²SCAN_of_the_cell's_95_O": {"mean_change_from_the_perfect_film_of_the_10_within_4_Å_eV": 0.14, "greatest_eV": {"here": 0.97, "at_the_same_sites_in_the_perfect_film": 1.04}, "number_over_+0.8_eV": {"here": 3, "at_the_same_sites_in_the_perfect_film": 4}}, "mean_seconds_for_one_hole_on_16_vCPUs,_with_the_last_two_starting_from_r²SCAN's_orbitals": {"the start in PBEsol": 293, "r²SCAN": 507, "LAK": 562, "HSE06": 2702}, "run_times": ["r²SCAN ground state, with core levels and field gradients, in VASP, 2 runs (167 to 168 atoms): 671 to 827 s each on 16 vCPUs (AMD EPYC).", "single points with a core hole in r²SCAN, then LAK, then HSE06, in VASP, 2 runs (167 atoms): 3,881 to 4,250 s each on 16 vCPUs (AMD EPYC, Intel Xeon).", "LAK ground state, with core levels and field gradients, in VASP (167 atoms): 798 s on 16 vCPUs (AMD EPYC).", "HSE06 ground state, with core levels and field gradients, in VASP (167 atoms): 3,103 s on 16 vCPUs (Intel Xeon)."]}